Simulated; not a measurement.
{"formula": "Sr2ZrO4", "space_group": "Pbam", "property": "quasiparticle band gap", "method": {"name": "G₀W₀ from r²SCAN, without phonons or spin–orbit coupling, but for the values that name the coupling", "program": "dft", "known_error": "In our tests on 47 oxides of early transition metals, G₀W₀ from r²SCAN was nearly always too wide: by 0.3 eV on average against ten band gaps, and by 1.2 against 37 edges of absorption. With Ti, V or Cr that is probably partly because our basis is incomplete."}, "notes": ["For the gap with spin–orbit coupling, each band edge is moved as the coupling moves it in r²SCAN.", "Excitons absorb light below this gap: by some tens of meV in a covalent semiconductor, by up to several tenths of an eV in an oxide, and by 1 to 4 eV where molecular ions or separate groups, such as NO₂⁻ or VO₄³⁻, hold them.", "The DFT code gives the quasiparticle levels, and our own scripts extrapolate them in plane waves and k-points and interpolate them onto a denser mesh of k-points."], "caution": "The crystal's structure or ground state is in some doubt; see the notes after the results.", "structure": {"cell": {"a": 6.052, "b": 10.252, "c": 3.381}, "sites": [["Sr", "4g", 0.0669, 0.3204, 0], ["Zr", "2b", 0, 0, 0.5], ["O", "4g", 0.2146, 0.0458, 0], ["O", "4h", 0.1322, 0.8139, 0.5]], "relaxed_in": "r²SCAN", "starting_structure": "a calculated one from the Open Quantum Materials Database"}, "values": {"band_gap_eV": 5.74, "gap_type": "direct", "valence_top_at": "Γ", "conduction_bottom_at": "Γ", "least_direct_gap_eV": 5.74, "numerical_error_eV": 0.09, "quasiparticle_weight_at_valence_top": 0.77, "quasiparticle_weight_at_conduction_bottom": 0.83, "gap_between_the_same_states_in_r²SCAN_eV": 4.07, "gap_between_the_same_states_with_bare_exchange_eV": 13.6, "band_gap_with_spin_orbit_eV": 5.74, "least_direct_gap_with_spin_orbit_eV": 5.74}, "ground_state": {"method": "r²SCAN", "program": "dft", "energy_above_hull_meV_per_atom": 30, "band_gap_eV": 4.07, "magnetic_order": "none"}, "notes_on_the_results": {"notes": ["On 32 k-points, with the screening and the empty bands cut off at 100 eV, G₀W₀'s gap is an unconverged 5.22 eV. Extrapolating the mesh, from 16 and 32 points, changes that by 0.00 eV. Extrapolating the basis, by runs with harder PAW files and cutoffs of up to 260 eV on a coarser mesh, and by a remainder that is fitted to higher cutoffs in small cells, changes it by +0.52 eV. The numerical error is about ±0.09 eV, mostly from the basis.", "Spin–orbit coupling changes r²SCAN's gap by under 0.02 eV.", "The remaining notes are on the crystal's structure and ground state.", "Another structure of this formula, one built by analogy in space group P4_2/ncm, lies 15 meV per atom below the crystal."]}, "run_times": {"this_property": ["G₀W₀@r²SCAN quasiparticle energies with their ground state, 4 runs (14 atoms): from 20 s (6 k-points, 532 bands, 100 eV screening cutoff) to 50 s (6 k-points, 1,066 bands, 165 eV screening cutoff) on 4 vCPUs (AMD EPYC), summing to 2.5 min.", "G₀W₀@r²SCAN quasiparticle energies with their ground state, 2 runs (14 atoms): 23 s (32 k-points, 532 bands, 100 eV screening cutoff) and 63 s (6 k-points, 2,053 bands, 260 eV screening cutoff) on 16 vCPUs (AMD EPYC).", "r²SCAN single point with band energies (14 atoms, 48 k-points, bands at 8 k-points): 8 s on 4 vCPUs (AMD EPYC).", "r²SCAN+SOC single point with band energies (14 atoms, 48 k-points, with a search for the band edges over many further k-points): 14 s on 16 vCPUs (AMD EPYC).", "Together these used 37 vCPU-minutes."]}}